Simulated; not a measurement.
{"material": "IrGa on CdTe(110)", "family": "metallic compounds on III–V and II–VI semiconductors", "design": {"semiconductor": "CdTe", "face": "(110)", "contact": "IrGa"}, "name": "IrGa on CdTe(110)", "semiconductor": "CdTe", "semiconductor_face": "(110)", "contact": "IrGa", "contact_structure": "relaxed from COD 1523837", "contact_space_group": "Pm-3m", "spin": "none, so any magnetic order is left out", "terminating_element": null, "segregated_element": null, "method": "Periodic cells of alternating semiconductor and contact, each with two interfaces and its own orientation of the contact, which takes the strain. The learned potential PET-MAD chose each cell's endings and arrangement. Our DFT code then relaxed all but the semiconductor's middle in r²SCAN (PAW, 480 eV). A barrier joins r²SCAN's Fermi level to the bulk's HSE06 band edges through the electrostatic potential in that middle, with spin–orbit coupling in the valence edge. It and the interface energy are means of the cell's two interfaces. The interface energy is against the bulk semiconductor and the strained contact, whose strain energy is the learned potential's, at the chemical potentials given, which are in the middle of any range that is left free, and against the pure element for any added atoms. That with no reservoir has each cell at the potentials that favour it least, of those that the two crystals allow. A relaxation has settled once its forces are under 0.12 eV/Å and the next step promises under 0.03 eV, or once they are under 0.35 eV/Å and two steps have gained under 0.03 eV.", "check_against_measurements": {"summary": "This method failed its comparison with measurements on such contacts. Against 47 published barriers of cleanly laid contacts on III–V crystals, nearly all pure metals and two on an antimony-covered face, it was 0.30 eV off (root mean square), and 0.19 eV too low on average. The difference between two contacts on one crystal was 0.22 eV off, which is worse than the 0.17 eV of predicting none, though the difference between two semiconductors under one metal did beat that. These compounds, the ordered alloys and interface energies are unchecked. So these values are this method's, and aren't known to be a real contact's.", "properties": {}}, "notes": ["every interface is clean and at 0 K; the search lets the outer 3 to 4 Å of each crystal mix, which for a reactive metal can take up most or all of the contact, as that may be only 11 Å thick", "the search is short and can miss the lowest arrangement, and the barriers have no image lowering or band bending", "the k-mesh is shifted to leave out the zone's centre, so states at a band's very edge aren't sampled; a negative barrier means that the Fermi level lies in the band, and its size is rough", "VASP supplied the band edges' small steps from the k-mesh to the true extrema, and the spin–orbit shift", "the comparison with measurements above has no II–VI crystal; in a separate one, electron barriers on ZnS, ZnTe and CdTe were nearly 0.4 eV too low"], "electron_barrier_eV": 0.21, "hole_barrier_eV": 1.04, "hse06_band_gap_eV": 1.24, "interface_energy_J_per_m2": 0.71, "interface_energy_with_no_reservoir_J_per_m2": 1.12, "values_are": "means over the cells", "cells_without_a_result": 0, "barrier_standard_error_eV": 0.1, "barrier_standard_error_is": "from the 0.14 eV by which such a contact's cells usually scatter", "chemical_potentials_against_the_elements_eV": {"Cd": -0.57, "Te": -0.57, "Ir": -0.43, "Ga": -0.43}, "cells": [{"contact_face": "(210)", "contact_strains_percent": [2.2, -3.0], "area_angstrom2": 60.9, "formula": "Cd22Ga30Ir25Te22", "electron_barrier_eV": 0.21, "hole_barrier_eV": 1.03, "interface_energy_J_per_m2": 0.57, "rough_electron_barriers_at_the_semiconductors_upper_and_lower_faces_from_the_field_in_its_middle_eV": [0.27, 0.16], "k_mesh": [4, 4, 1], "largest_force_eV_per_angstrom": 0.074, "relaxation_settled": true, "thickest_mixed_layer_angstrom": 0.0, "contact_atoms": 55, "contact_atoms_over_3.6_angstrom_from_the_semiconductors": 42, "structure_from_the_learned_potential": {"lattice_angstrom": [[0.0, 6.561, 0.0], [-9.278, 0.0, 0.0], [-3.081, -2.557, 39.52]], "species": ["Ga", "Ga", "Ga", "Ir", "Ir", "Ir", "Ga", "Ga", "Ga", "Ir", "Ir", "Ga", "Ga", "Ga", "Cd", "Cd", "Te", "Te", "Te", "Te", "Cd", "Cd", "Te", "Te", "Cd", "Cd", "Te", "Te", "Cd", "Cd", "Te", "Te", "Cd", "Cd", "Te", "Te", "Cd", "Cd", "Te", "Te", "Cd", "Cd", "Te", "Te", "Cd", "Cd", "Te", "Te", "Cd", "Cd", "Cd", "Cd", "Te", "Te", "Te", "Te", "Cd", "Cd", "Ga", "Ga", "Ga", "Ir", "Ir", "Ga", "Ga", "Ga", "Ir", "Ir", "Ir", "Ga", "Ga", "Ga", "Ir", "Ir", "Ir", "Ga", "Ga", "Ga", "Ir", "Ir", "Ir", "Ga", "Ga", "Ga", "Ir", "Ir", "Ir", "Ga", "Ga", "Ga", "Ir", "Ir", "Ir", "Ga", "Ga", "Ga", "Ir", "Ir", "Ir"], "cartesian_positions_angstrom": [[-4.649, 3.465, -16.438], [-7.799, 3.463, -16.372], [-1.501, 3.462, -16.378], [-3.127, 5.528, -15.655], [-6.168, 5.534, -15.648], [-0.007, 5.642, -15.582], [-1.578, 0.932, -14.914], [-7.719, 0.936, -14.909], [-4.648, 0.86, -14.797], [-6.228, 2.811, -14.507], [-3.07, 2.806, -14.511], [-7.85, 4.551, -13.838], [-1.453, 4.553, -13.841], [-4.65, 4.665, -13.723], [-2.688, 2.642, -11.866], [-6.593, 2.66, -11.86], [-0.011, 4.636, -11.493], [-4.631, 4.804, -11.131], [-6.998, 1.615, -9.295], [-2.278, 1.617, -9.293], [0.003, 6.51, -9.339], [-4.635, 0.112, -9.041], [-4.638, 4.858, -6.89], [0.002, 4.934, -6.976], [-2.282, 3.28, -6.958], [-6.992, 3.276, -6.959], [-2.32, 1.64, -4.639], [-6.959, 1.64, -4.639], [0.0, 0.0, -4.639], [-4.639, 0.0, -4.639], [0.0, 4.92, -2.32], [-4.639, 4.92, -2.32], [-6.959, 3.28, -2.32], [-2.32, 3.28, -2.32], [-6.959, 1.64, 0.0], [-2.32, 1.64, 0.0], [-4.639, 0.0, 0.0], [0.0, 0.0, 0.0], [-4.639, 4.92, 2.32], [0.0, 4.92, 2.32], [-2.32, 3.28, 2.32], [-6.959, 3.28, 2.32], [-2.32, 1.64, 4.639], [-6.959, 1.64, 4.639], [0.0, 0.0, 4.639], [-4.639, 0.0, 4.639], [0.004, 4.932, 6.979], [-4.638, 4.874, 6.895], [-6.974, 3.284, 6.955], [-2.296, 3.291, 6.949], [-4.632, -0.017, 9.153], [-9.274, 6.562, 9.301], [-2.317, 1.63, 9.275], [-6.952, 1.626, 9.282], [-4.634, 4.72, 11.34], [-0.002, 5.091, 11.714], [-2.799, 2.44, 11.938], [-6.468, 2.45, 11.942], [-4.639, 6.189, 13.534], [-1.494, 6.235, 13.69], [-7.786, 6.237, 13.699], [-6.219, 1.446, 14.373], [-3.055, 1.441, 14.37], [-4.64, 3.412, 14.783], [-1.572, 3.338, 14.86], [-7.7, 3.344, 14.866], [-9.28, 5.22, 15.532], [-3.112, 5.316, 15.59], [-6.16, 5.325, 15.594], [-1.474, 0.793, 16.25], [-7.799, 0.796, 16.252], [-4.634, 0.79, 16.323], [-6.181, 2.771, 17.042], [-9.276, 2.757, 17.018], [-3.09, 2.76, 17.03], [-4.636, 4.753, 17.641], [-7.721, 4.756, 17.64], [-1.553, 4.755, 17.637], [-6.193, 0.172, 18.37], [-9.276, 0.156, 18.323], [-3.08, 0.17, 18.384], [-4.635, 2.146, 19.041], [-7.736, 2.163, 19.028], [-1.538, 2.156, 19.026], [-6.182, 4.128, 19.704], [-9.278, 4.149, 19.724], [-3.088, 4.11, 19.687], [-4.63, 6.103, 20.396], [-7.732, 6.117, 20.386], [-1.549, 6.109, 20.399], [-6.175, 1.546, 21.072], [-9.286, 1.548, 21.058], [-3.09, 1.565, 21.125], [-4.642, 3.516, 21.791], [-7.732, 3.515, 21.792], [-1.536, 3.517, 21.794], [-6.185, 5.484, 22.362], [-9.276, 5.495, 22.376], [-3.09, 5.506, 22.395]]}, "structure_relaxed_in_r2scan": {"lattice_angstrom": [[0.0, 6.561, 0.0], [-9.278, 0.0, 0.0], [-3.09, -2.632, 39.491]], "species": ["Ga", "Ga", "Ga", "Ir", "Ir", "Ir", "Ga", "Ga", "Ga", "Ir", "Ir", "Ga", "Ga", "Ga", "Cd", "Cd", "Te", "Te", "Te", "Te", "Cd", "Cd", "Te", "Te", "Cd", "Cd", "Te", "Te", "Cd", "Cd", "Te", "Te", "Cd", "Cd", "Te", "Te", "Cd", "Cd", "Te", "Te", "Cd", "Cd", "Te", "Te", "Cd", "Cd", "Te", "Te", "Cd", "Cd", "Cd", "Cd", "Te", "Te", "Te", "Te", "Cd", "Cd", "Ga", "Ga", "Ga", "Ir", "Ir", "Ga", "Ga", "Ga", "Ir", "Ir", "Ir", "Ga", "Ga", "Ga", "Ir", "Ir", "Ir", "Ga", "Ga", "Ga", "Ir", "Ir", "Ir", "Ga", "Ga", "Ga", "Ir", "Ir", "Ir", "Ga", "Ga", "Ga", "Ir", "Ir", "Ir", "Ga", "Ga", "Ga", "Ir", "Ir", "Ir"], "cartesian_positions_angstrom": [[-4.64, 3.452, -16.403], [-7.812, 3.451, -16.344], [-1.473, 3.453, -16.348], [-3.137, 5.516, -15.675], [-6.139, 5.514, -15.673], [0.0, 5.622, -15.6], [-1.561, 0.926, -14.943], [-7.715, 0.918, -14.925], [-4.641, 0.853, -14.768], [-6.235, 2.814, -14.506], [-3.051, 2.809, -14.513], [-7.844, 4.556, -13.846], [-1.45, 4.565, -13.849], [-4.638, 4.669, -13.716], [-2.728, 2.573, -11.887], [-6.556, 2.584, -11.88], [-0.008, 4.703, -11.532], [-4.638, 4.802, -11.123], [-6.998, 1.618, -9.284], [-2.277, 1.62, -9.284], [0.001, 6.519, -9.335], [-4.636, 0.118, -9.048], [-4.638, 4.868, -6.888], [0.002, 4.937, -6.968], [-2.287, 3.289, -6.966], [-6.988, 3.288, -6.966], [-2.32, 1.64, -4.639], [-6.959, 1.64, -4.639], [0.0, 0.0, -4.639], [-4.639, 0.0, -4.639], [0.0, 4.92, -2.32], [-4.639, 4.92, -2.32], [-6.959, 3.28, -2.32], [-2.32, 3.28, -2.32], [-6.959, 1.64, 0.0], [-2.32, 1.64, 0.0], [-4.639, 0.0, 0.0], [0.0, 0.0, 0.0], [-4.639, 4.92, 2.32], [0.0, 4.92, 2.32], [-2.32, 3.28, 2.32], [-6.959, 3.28, 2.32], [-2.32, 1.64, 4.639], [-6.959, 1.64, 4.639], [0.0, 0.0, 4.639], [-4.639, 0.0, 4.639], [0.003, 4.935, 6.967], [-4.637, 4.894, 6.908], [-6.971, 3.292, 6.962], [-2.302, 3.294, 6.96], [-4.634, 0.027, 9.162], [-9.274, 6.583, 9.29], [-2.312, 1.656, 9.288], [-6.956, 1.655, 9.289], [-4.632, 4.758, 11.342], [0.01, 5.114, 11.694], [-2.743, 2.535, 11.968], [-6.518, 2.536, 11.968], [-4.638, 6.203, 13.538], [-1.452, 6.248, 13.707], [-7.812, 6.245, 13.713], [-6.228, 1.446, 14.377], [-3.038, 1.441, 14.375], [-4.636, 3.42, 14.793], [-1.566, 3.367, 14.886], [-7.711, 3.359, 14.899], [-9.278, 5.254, 15.567], [-3.131, 5.352, 15.627], [-6.148, 5.351, 15.624], [-1.449, 0.818, 16.227], [-7.817, 0.819, 16.231], [-4.637, 0.82, 16.296], [-6.172, 2.771, 17.05], [-9.275, 2.752, 17.045], [-3.1, 2.766, 17.04], [-4.635, 4.74, 17.646], [-7.722, 4.744, 17.634], [-1.555, 4.744, 17.634], [-6.186, 0.16, 18.361], [-9.278, 0.136, 18.338], [-3.09, 0.17, 18.381], [-4.638, 2.137, 19.04], [-7.732, 2.137, 19.024], [-1.541, 2.137, 19.025], [-6.183, 4.103, 19.69], [-9.277, 4.11, 19.707], [-3.09, 4.095, 19.678], [-4.638, 6.08, 20.381], [-7.729, 6.079, 20.367], [-1.546, 6.079, 20.383], [-6.183, 1.514, 21.068], [-9.278, 1.501, 21.054], [-3.088, 1.533, 21.106], [-4.643, 3.476, 21.782], [-7.733, 3.48, 21.769], [-1.535, 3.477, 21.783], [-6.194, 5.431, 22.328], [-9.266, 5.435, 22.342], [-3.094, 5.448, 22.343]]}}, {"contact_face": "(100)", "contact_strains_percent": [2.8, -3.0], "area_angstrom2": 91.3, "formula": "Cd31Ga52Ir40Te33", "electron_barrier_eV": 0.2, "hole_barrier_eV": 1.04, "interface_energy_J_per_m2": 0.84, "rough_electron_barriers_at_the_semiconductors_upper_and_lower_faces_from_the_field_in_its_middle_eV": [0.14, 0.25], "k_mesh": [4, 2, 1], "largest_force_eV_per_angstrom": 0.049, "relaxation_settled": true, "thickest_mixed_layer_angstrom": 0.2, "contact_atoms": 92, "contact_atoms_over_3.6_angstrom_from_the_semiconductors": 74, "structure_from_the_learned_potential": {"lattice_angstrom": [[0.0, 6.561, 0.0], [-13.917, 0.0, 0.0], [-0.855, -2.826, 40.606]], "species": ["Ga", "Ga", "Ga", "Ga", "Ga", "Ga", "Ga", "Ga", "Ga", "Ga", "Ir", "Ir", "Ir", "Ir", "Ir", "Ir", "Ir", "Ir", "Ir", "Ga", "Ga", "Ga", "Ga", "Ga", "Ga", "Ga", "Ga", "Ga", "Ga", "Ir", "Ga", "Te", "Cd", "Cd", "Te", "Cd", "Te", "Cd", "Te", "Te", "Te", "Cd", "Cd", "Te", "Te", "Te", "Cd", "Cd", "Cd", "Te", "Te", "Te", "Cd", "Cd", "Cd", "Te", "Te", "Te", "Cd", "Cd", "Cd", "Te", "Te", "Te", "Cd", "Cd", "Cd", "Te", "Te", "Te", "Cd", "Cd", "Cd", "Te", "Te", "Te", "Cd", "Cd", "Cd", "Te", "Te", "Te", "Cd", "Cd", "Cd", "Cd", "Cd", "Cd", "Te", "Te", "Te", "Te", "Cd", "Ga", "Te", "Te", "Ga", "Ga", "Ga", "Ga", "Ga", "Ga", "Ga", "Ga", "Ga", "Ga", "Ir", "Ir", "Ir", "Ir", "Ir", "Ir", "Ir", "Ir", "Ir", "Ir", "Ga", "Ga", "Ga", "Ga", "Ga", "Ga", "Ga", "Ga", "Ga", "Ga", "Ir", "Ir", "Ir", "Ir", "Ir", "Ir", "Ir", "Ir", "Ir", "Ir", "Ga", "Ga", "Ga", "Ga", "Ga", "Ga", "Ga", "Ga", "Ga", "Ga", "Ir", "Ir", "Ir", "Ir", "Ir", "Ir", "Ir", "Ir", "Ir", "Ir"], "cartesian_positions_angstrom": [[-0.231, 2.131, -17.544], [-12.762, 6.187, -17.578], [-11.249, 3.572, -17.542], [-1.577, 5.026, -17.489], [-2.902, 1.021, -17.416], [-4.445, 3.609, -17.413], [-8.5, 4.884, -17.41], [-9.816, 0.939, -17.42], [-5.79, 6.275, -17.371], [-7.097, 2.27, -17.331], [-13.405, 4.097, -16.164], [-11.93, 1.552, -16.168], [-3.738, 5.677, -16.016], [-2.348, 3.115, -15.969], [-10.607, 5.483, -15.904], [-6.493, 4.26, -15.815], [-9.186, 2.922, -15.795], [-7.817, 0.312, -15.68], [-4.989, 1.684, -15.56], [-12.807, 6.113, -14.818], [-0.271, 2.235, -14.747], [-1.491, 5.128, -14.68], [-2.724, 0.968, -14.474], [-11.417, 3.483, -14.466], [-4.307, 3.766, -14.383], [-10.019, 0.934, -14.365], [-8.624, 4.899, -14.31], [-5.708, 6.191, -14.288], [-7.135, 2.282, -14.152], [-0.564, 0.377, -13.264], [-12.097, 1.319, -12.926], [-4.918, 4.997, -11.945], [-1.319, 2.401, -11.679], [-7.066, 2.952, -11.668], [-9.133, 4.994, -11.617], [-11.661, 3.746, -11.675], [-0.272, 5.039, -11.379], [-4.601, 6.474, -9.406], [-11.642, 1.76, -9.408], [-6.888, 1.618, -9.23], [-2.379, 1.636, -9.175], [-9.3, 0.167, -9.287], [-0.018, 0.062, -9.022], [0.036, 4.849, -6.871], [-9.282, 4.967, -7.028], [-4.658, 4.95, -7.011], [-11.531, 3.243, -6.969], [-6.967, 3.314, -6.924], [-2.357, 3.332, -6.896], [-11.598, 1.64, -4.639], [-6.959, 1.64, -4.639], [-2.32, 1.64, -4.639], [-9.278, 0.0, -4.639], [-4.639, 0.0, -4.639], [0.0, 0.0, -4.639], [-9.278, 4.92, -2.32], [-4.639, 4.92, -2.32], [0.0, 4.92, -2.32], [-6.959, 3.28, -2.32], [-2.32, 3.28, -2.32], [-11.598, 3.28, -2.32], [-6.959, 1.64, 0.0], [-2.32, 1.64, 0.0], [-11.598, 1.64, 0.0], [-4.639, 0.0, 0.0], [0.0, 0.0, 0.0], [-9.278, 0.0, 0.0], [-4.639, 4.92, 2.32], [0.0, 4.92, 2.32], [-9.278, 4.92, 2.32], [-2.32, 3.28, 2.32], [-11.598, 3.28, 2.32], [-6.959, 3.28, 2.32], [-2.32, 1.64, 4.639], [-11.598, 1.64, 4.639], [-6.959, 1.64, 4.639], [0.0, 0.0, 4.639], [-9.278, 0.0, 4.639], [-4.639, 0.0, 4.639], [0.071, 4.893, 6.95], [-9.368, 4.912, 6.984], [-4.65, 4.895, 6.929], [-11.594, 3.099, 7.076], [-7.024, 3.341, 6.897], [-2.288, 3.36, 6.874], [-4.581, 0.08, 9.142], [-9.507, 0.131, 9.175], [-13.685, 0.044, 9.156], [-6.999, 1.544, 9.122], [-2.214, 1.604, 9.156], [-11.643, 1.857, 9.626], [-4.446, 4.651, 11.231], [-7.017, 2.979, 11.456], [-2.391, 2.943, 11.412], [-0.311, 4.73, 11.5], [-9.141, 5.146, 11.61], [-2.441, 2.122, 13.732], [-10.655, 4.78, 13.88], [-1.042, 5.961, 13.826], [-13.577, 3.47, 13.868], [-8.052, 5.991, 13.959], [-6.649, 3.306, 13.945], [-3.922, 4.738, 13.868], [-12.135, 0.706, 13.953], [-9.264, 2.084, 14.05], [-5.279, 0.835, 14.016], [-11.457, 2.786, 15.134], [-0.367, 1.435, 15.198], [-3.096, 0.139, 15.228], [-5.978, 5.35, 15.319], [-1.772, 4.059, 15.367], [-4.484, 2.778, 15.413], [-12.866, 5.356, 15.429], [-10.083, 0.108, 15.514], [-7.326, 1.376, 15.581], [-8.698, 4.058, 15.572], [-1.028, 6.022, 16.903], [-13.584, 3.368, 16.913], [-2.422, 2.063, 16.914], [-6.582, 3.391, 17.007], [-3.827, 4.738, 16.936], [-10.808, 4.674, 16.994], [-12.183, 0.813, 16.938], [-5.175, 0.763, 16.971], [-9.412, 2.089, 17.064], [-8.0, 5.999, 17.1], [-1.75, 4.043, 18.46], [-0.35, 1.414, 18.438], [-12.857, 5.354, 18.482], [-4.517, 2.738, 18.519], [-3.116, 0.112, 18.469], [-8.678, 4.042, 18.642], [-7.276, 1.43, 18.614], [-5.874, 5.37, 18.503], [-11.495, 2.719, 18.493], [-10.084, 0.11, 18.576], [-1.039, 5.998, 19.994], [-13.573, 3.377, 20.0], [-12.174, 0.772, 20.048], [-3.836, 4.716, 20.048], [-2.449, 2.064, 20.01], [-7.959, 6.015, 20.122], [-6.575, 3.413, 20.107], [-5.201, 0.76, 20.088], [-10.774, 4.692, 20.07], [-9.377, 2.073, 20.113], [-1.765, 4.032, 21.512], [-0.368, 1.402, 21.488], [-12.855, 5.342, 21.482], [-4.522, 2.738, 21.571], [-3.126, 0.113, 21.582], [-8.652, 4.057, 21.685], [-7.297, 1.426, 21.638], [-5.882, 5.365, 21.674], [-11.449, 2.737, 21.59], [-10.047, 0.096, 21.61]]}, "structure_relaxed_in_r2scan": {"lattice_angstrom": [[0.0, 6.561, 0.0], [-13.917, 0.0, 0.0], [-0.845, -2.782, 40.508]], "species": ["Ga", "Ga", "Ga", "Ga", "Ga", "Ga", "Ga", "Ga", "Ga", "Ga", "Ir", "Ir", "Ir", "Ir", "Ir", "Ir", "Ir", "Ir", "Ir", "Ga", "Ga", "Ga", "Ga", "Ga", "Ga", "Ga", "Ga", "Ga", "Ga", "Ir", "Ga", "Te", "Cd", "Cd", "Te", "Cd", "Te", "Cd", "Te", "Te", "Te", "Cd", "Cd", "Te", "Te", "Te", "Cd", "Cd", "Cd", "Te", "Te", "Te", "Cd", "Cd", "Cd", "Te", "Te", "Te", "Cd", "Cd", "Cd", "Te", "Te", "Te", "Cd", "Cd", "Cd", "Te", "Te", "Te", "Cd", "Cd", "Cd", "Te", "Te", "Te", "Cd", "Cd", "Cd", "Te", "Te", "Te", "Cd", "Cd", "Cd", "Cd", "Cd", "Cd", "Te", "Te", "Te", "Te", "Cd", "Ga", "Te", "Te", "Ga", "Ga", "Ga", "Ga", "Ga", "Ga", "Ga", "Ga", "Ga", "Ga", "Ir", "Ir", "Ir", "Ir", "Ir", "Ir", "Ir", "Ir", "Ir", "Ir", "Ga", "Ga", "Ga", "Ga", "Ga", "Ga", "Ga", "Ga", "Ga", "Ga", "Ir", "Ir", "Ir", "Ir", "Ir", "Ir", "Ir", "Ir", "Ir", "Ir", "Ga", "Ga", "Ga", "Ga", "Ga", "Ga", "Ga", "Ga", "Ga", "Ga", "Ir", "Ir", "Ir", "Ir", "Ir", "Ir", "Ir", "Ir", "Ir", "Ir"], "cartesian_positions_angstrom": [[-0.207, 2.154, -17.545], [-12.796, 6.211, -17.56], [-11.24, 3.58, -17.532], [-1.576, 5.023, -17.455], [-2.86, 1.023, -17.367], [-4.424, 3.623, -17.397], [-8.51, 4.884, -17.37], [-9.822, 0.936, -17.416], [-5.812, 6.266, -17.36], [-7.112, 2.273, -17.282], [-13.362, 4.111, -16.201], [-11.905, 1.564, -16.197], [-3.787, 5.68, -16.035], [-2.386, 3.109, -15.935], [-10.594, 5.505, -15.926], [-6.515, 4.266, -15.793], [-9.194, 2.924, -15.806], [-7.844, 0.303, -15.713], [-5.078, 1.675, -15.656], [-12.817, 6.144, -14.83], [-0.273, 2.186, -14.794], [-1.487, 5.122, -14.68], [-2.728, 0.959, -14.461], [-11.448, 3.485, -14.493], [-4.32, 3.736, -14.419], [-10.052, 0.961, -14.314], [-8.644, 4.895, -14.306], [-5.709, 6.21, -14.301], [-7.186, 2.267, -14.141], [-0.567, 0.36, -13.268], [-12.145, 1.278, -12.826], [-4.936, 5.017, -11.981], [-1.264, 2.372, -11.672], [-7.067, 2.919, -11.663], [-9.144, 4.959, -11.63], [-11.745, 3.838, -11.759], [-0.361, 5.06, -11.306], [-4.585, 6.437, -9.416], [-11.643, 1.767, -9.442], [-6.876, 1.588, -9.219], [-2.394, 1.642, -9.164], [-9.305, 0.163, -9.326], [-0.015, 0.098, -8.992], [0.039, 4.848, -6.857], [-9.283, 4.97, -7.032], [-4.663, 4.94, -6.99], [-11.529, 3.236, -6.999], [-6.975, 3.304, -6.951], [-2.356, 3.332, -6.91], [-11.598, 1.64, -4.639], [-6.959, 1.64, -4.639], [-2.32, 1.64, -4.639], [-9.278, 0.0, -4.639], [-4.639, 0.0, -4.639], [0.0, 0.0, -4.639], [-9.278, 4.92, -2.32], [-4.639, 4.92, -2.32], [0.0, 4.92, -2.32], [-6.959, 3.28, -2.32], [-2.32, 3.28, -2.32], [-11.598, 3.28, -2.32], [-6.959, 1.64, 0.0], [-2.32, 1.64, 0.0], [-11.598, 1.64, 0.0], [-4.639, 0.0, 0.0], [0.0, 0.0, 0.0], [-9.278, 0.0, 0.0], [-4.639, 4.92, 2.32], [0.0, 4.92, 2.32], [-9.278, 4.92, 2.32], [-2.32, 3.28, 2.32], [-11.598, 3.28, 2.32], [-6.959, 3.28, 2.32], [-2.32, 1.64, 4.639], [-11.598, 1.64, 4.639], [-6.959, 1.64, 4.639], [0.0, 0.0, 4.639], [-9.278, 0.0, 4.639], [-4.639, 0.0, 4.639], [0.035, 4.885, 6.933], [-9.345, 4.873, 6.938], [-4.65, 4.948, 6.975], [-11.621, 3.121, 7.064], [-6.972, 3.319, 6.945], [-2.338, 3.337, 6.916], [-4.57, 0.008, 9.349], [-9.447, 0.165, 9.054], [-13.667, 0.039, 9.148], [-6.963, 1.56, 9.181], [-2.21, 1.566, 9.172], [-11.608, 1.845, 9.563], [-4.531, 4.517, 11.304], [-7.83, 2.69, 11.585], [-2.385, 2.961, 11.412], [-0.3, 4.722, 11.488], [-9.188, 5.321, 11.63], [-2.469, 2.112, 13.726], [-10.63, 4.816, 13.89], [-0.978, 6.029, 13.819], [-13.51, 3.457, 13.851], [-7.962, 6.062, 13.937], [-6.62, 3.313, 13.91], [-3.899, 4.781, 13.867], [-12.014, 0.812, 13.685], [-9.31, 2.062, 13.74], [-5.297, 0.888, 13.654], [-11.399, 2.81, 15.264], [-0.326, 1.482, 15.237], [-3.08, 0.165, 15.257], [-5.93, 5.372, 15.36], [-1.741, 4.095, 15.334], [-4.486, 2.77, 15.378], [-12.774, 5.421, 15.315], [-10.002, 0.162, 15.485], [-7.31, 1.4, 15.564], [-8.663, 4.068, 15.495], [-1.008, 6.059, 16.827], [-13.537, 3.446, 16.826], [-2.408, 2.109, 16.844], [-6.558, 3.424, 16.956], [-3.81, 4.754, 16.878], [-10.747, 4.748, 16.931], [-12.151, 0.846, 16.825], [-5.168, 0.785, 16.877], [-9.366, 2.133, 16.972], [-7.974, 6.02, 17.028], [-1.728, 4.093, 18.385], [-0.328, 1.464, 18.342], [-12.835, 5.405, 18.369], [-4.504, 2.776, 18.451], [-3.114, 0.163, 18.411], [-8.661, 4.082, 18.572], [-7.263, 1.466, 18.571], [-5.859, 5.416, 18.5], [-11.47, 2.764, 18.412], [-10.053, 0.163, 18.522], [-1.018, 6.053, 19.907], [-13.562, 3.434, 19.904], [-12.15, 0.815, 19.934], [-3.812, 4.768, 19.988], [-2.434, 2.12, 19.937], [-7.944, 6.055, 20.071], [-6.57, 3.446, 20.05], [-5.19, 0.817, 20.022], [-10.745, 4.743, 19.987], [-9.359, 2.115, 20.048], [-1.756, 4.093, 21.41], [-0.327, 1.454, 21.36], [-12.804, 5.391, 21.356], [-4.539, 2.8, 21.476], [-3.115, 0.193, 21.493], [-8.646, 4.097, 21.611], [-7.3, 1.462, 21.595], [-5.874, 5.43, 21.613], [-11.442, 2.766, 21.481], [-10.026, 0.139, 21.553]]}}], "notes_on_the_results": {"notes": ["the search could add or remove atoms at the chemical potentials given, as if from a reservoir, and the interface energy includes what that gained; had the two crystals been their only source, with pure elements left over, the same cells would give 1.12 J/m², or less if those elements reacted in turn", "the calculated gap is 0.2 to 0.4 eV narrower than the measured one"]}, "run_times": ["structure search with the learned potential PET-MAD, 3 runs (99 to 163 atoms): 664 to 1,413 s each on 16 vCPUs (AMD EPYC).", "r²SCAN relaxation in our DFT code, 2 runs (99 to 156 atoms): 154 to 942 s each on 16 vCPUs (AMD EPYC).", "r²SCAN single point in our DFT code (99 atoms): 887 s on 16 vCPUs (Intel Xeon).", "r²SCAN single point in our DFT code (156 atoms): 128 s on 60 vCPUs (AMD EPYC)."]}